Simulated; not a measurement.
{"formula": "Hf2Cu2Al", "space_group": "P4/mbm", "property": "relaxed structure and formation energy", "method": {"name": "r²SCAN", "program": "dft", "known_error": "On alloys and other crystals with few anions or none in our tests, it missed measured formation enthalpies by 0.05 eV per atom and volumes by 1.5% on average. Its competing phases and elements may have used any of our builds. Put on one zero, their energies agreed within 0.13 meV per atom in nine of ten, but about one magnetic run in fifty ended in another state."}, "notes": ["A learned potential took the relaxation's first steps, and DFT finished it. No distortion of lower symmetry was looked for, except any that an order of spins or orbitals brings, so the crystal may be unstable against one.", "The values with spin–orbit coupling rest on a further run, with no atom moved. All the others leave it out.", "The hull is built from a list of measured and predicted phases of these elements, in the same method. Most of those were relaxed by a learned potential and then loosely by DFT, which in a few left the potential's cell as it was.", "In our tests the cohesive energies of 22 transition metals missed by 0.4 eV per atom on average, and a compound carries its elements' errors in proportion.", "The states at the Fermi level are averaged over about 0.1 eV.", "The formation energy is relative to hcp Hf, fcc Cu and fcc Al.", "Our list of phases has no other structure of this formula, so none was compared."], "structure": {"cell": {"a": 6.73, "c": 3.66}, "sites": [["Hf", "4g", 0.17, 0.67, 0], ["Cu", "4h", 0.3717, 0.8717, 0.5], ["Al", "2b", 0, 0, 0.5]], "relaxed_in": "r²SCAN", "before_relaxation": {"source": "a calculated one from the Alexandria database", "space_group": "P4/mbm", "cell": {"a": 6.71, "c": 3.752}, "sites": [["Hf", "4g", 0.169, 0.669, 0], ["Cu", "4h", 0.3701, 0.8701, 0.5], ["Al", "2b", 0, 0, 0.5]]}}, "values": {"formation_energy_eV_per_atom": -0.313, "energy_above_hull_meV_per_atom": 22, "cohesive_energy_eV_per_atom": 5.13, "band_gap_eV": 0.0, "states_at_fermi_level_per_eV_per_atom": 0.49, "unenhanced_sommerfeld_coefficient_mJ_per_K2_per_mol_of_atoms": 1.14, "density_g_per_cm3": 10.24, "volume_Å3_per_atom": 16.58, "magnetic_order": "none", "formation_energy_with_spin_orbit_eV_per_atom": -0.315, "band_gap_with_spin_orbit_eV": 0.0, "states_at_fermi_level_with_spin_orbit_per_eV_per_atom": 0.49, "dimensions_of_bonding": 3, "is_polar": false, "nearest_neighbours_Å": {"Cu–Cu": 2.44, "Cu–Al": 2.65, "Hf–Cu": 2.65}, "neighbours": {"Hf": "6 Cu (2 at 2.65 and 4 at 2.73 Å), 4 Al at 3.10 Å and 5 Hf (1 at 3.24 and 4 at 3.53 Å)", "Cu": "1 Cu at 2.44 Å, 2 Al at 2.65 Å and 6 Hf (2 at 2.65 and 4 at 2.73 Å)", "Al": "4 Cu at 2.65 Å and 8 Hf at 3.10 Å [distorted cuboctahedron]"}, "shortest_distances_of_other_pairs_Å": {"Al–Al": 3.66}, "lowest_mixture_of_other_formulas": [{"formula": "HfCuAl", "space_group": "P-62m", "share_of_atoms": 0.6, "formation_energy_eV_per_atom": -0.441, "structure_is_from": "Alexandria"}, {"formula": "Hf7Cu10", "space_group": "Cmce", "share_of_atoms": 0.262, "formation_energy_eV_per_atom": -0.19, "structure_is_from": "the Materials Project"}, {"formula": "Hf2Cu", "space_group": "I4/mmm", "share_of_atoms": 0.139, "formation_energy_eV_per_atom": -0.153, "structure_is_from": "the Materials Project"}], "energy_above_that_mixture_meV_per_atom": 22}, "notes_on_the_results": {"notes": ["The relaxed crystal is itself among the listed phases, one from Alexandria.", "No lower state came from starting with parallel or opposed spins."]}, "run_times": {"relaxation_and_ground_state": ["The learned potential PET-MAD, first guess at the structure, which DFT may not use (10 atoms): 10 s on 4 vCPUs (AMD EPYC).", "r²SCAN single point, 10 runs: from 8 s (10 atoms, 192 k-points, light settings) to 37 s (20 atoms, 96 k-points, spin-polarised, light settings) on 4 vCPUs, summing to 3.6 min.", "r²SCAN single point (20 atoms, 96 k-points, spin-polarised, light settings): 24 s on 16 vCPUs (Intel Xeon).", "r²SCAN relaxation (10 atoms, 216 k-points, 8 steps): 33 s on 4 vCPUs (AMD EPYC).", "r²SCAN relaxation (10 atoms, 512 k-points, 6 steps): 13 s on 16 vCPUs (AMD EPYC).", "r²SCAN single point with band energies (10 atoms, 252 k-points, bands at 148 k-points): 13 s on 16 vCPUs (AMD EPYC).", "r²SCAN single point with density of states (10 atoms, 108 k-points, 864-point k-mesh for the density of states): 20 s on 4 vCPUs (AMD EPYC).", "r²SCAN+SOC single point with density of states (10 atoms, 108 k-points, 864-point k-mesh for the density of states): 26 s on 16 vCPUs (AMD EPYC).", "Together these used 39 vCPU-minutes."]}}